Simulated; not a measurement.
{"material": "SrVO₃ on Si(110)", "family": "metallic compounds on silicon and germanium", "design": {"semiconductor": "Si", "face": "(110)", "contact": "SrVO3"}, "name": "SrVO₃ on Si(110)", "semiconductor": "Si", "semiconductor_face": "(110)", "contact": "SrVO3", "contact_structure": "relaxed from COD 1512117", "contact_space_group": "Pm-3m", "spin": "none, so any magnetic order is left out", "terminating_element": null, "segregated_element": null, "method": "Periodic cells of alternating semiconductor and contact, each with two interfaces and its own orientation of the contact, which takes the strain. The learned potential PET-MAD chose each cell's endings and arrangement. Our DFT code then relaxed all but the semiconductor's middle in r²SCAN (PAW, 480 eV). A barrier joins r²SCAN's Fermi level to the bulk's HSE06 band edges through the electrostatic potential in that middle, with spin–orbit coupling in the valence edge. It and the interface energy are means of the cell's two interfaces. The interface energy is against the bulk semiconductor and the strained contact, whose strain energy is the learned potential's, at the chemical potentials given, which are in the middle of any range that is left free, and against the pure element for any added atoms. That with no reservoir has each cell at the potentials that favour it least, of those that the two crystals allow. A relaxation has settled once its forces are under 0.12 eV/Å and the next step promises under 0.03 eV, or once they are under 0.35 eV/Å and two steps have gained under 0.03 eV.", "check_against_measurements": {"summary": "This method failed its comparison with measurements on such contacts. Against published barriers of 12 compound contacts on Si and Ge, half of them sputtered nitrides and most with one reading, it was 0.30 eV off (root mean square). The difference between two contacts was 0.36 eV off, which is worse than the 0.26 eV of predicting none, and had the right sign in only 7 of 18 pairs that differ by 0.2 eV or more. Three of the nitrides, including the worst miss, had an amorphous layer at the interface, which the calculation lacks, but it fails without them too. SiGe and interface energies are unchecked. So these values are this method's, and aren't known to be a real contact's.", "properties": {}}, "notes": ["every interface is clean and at 0 K; the search lets the outer 3 to 4 Å of each crystal mix, which for a reactive metal can take up most or all of the contact, as that may be only 11 Å thick", "the search is short and can miss the lowest arrangement, and the barriers have no image lowering or band bending", "the k-mesh is shifted to leave out the zone's centre, so states at a band's very edge aren't sampled; a negative barrier means that the Fermi level lies in the band, and its size is rough", "VASP supplied the band edges' small steps from the k-mesh to the true extrema, and the spin–orbit shift"], "caution": "Some of these results are doubtful; see the notes after them.", "electron_barrier_eV": 0.4, "hole_barrier_eV": 0.72, "hse06_band_gap_eV": 1.12, "interface_energy_J_per_m2": -2.31, "interface_energy_with_no_reservoir_J_per_m2": 2.85, "values_are": "means over the cells", "cells_without_a_result": 0, "barrier_standard_error_eV": 0.14, "barrier_standard_error_is": "from the 0.14 eV by which such a contact's cells usually scatter", "chemical_potentials_against_the_elements_eV": {"Si": 0.0, "Sr": -5.05, "V": -5.05, "O": -1.68}, "cells": [{"contact_face": "(110)", "contact_strains_percent": [0.5, 0.5], "area_angstrom2": 41.8, "formula": "O38Si54Sr10V10", "electron_barrier_eV": 0.4, "hole_barrier_eV": 0.72, "interface_energy_J_per_m2": -2.31, "rough_electron_barriers_at_the_semiconductors_upper_and_lower_faces_from_the_field_in_its_middle_eV": [0.3, 0.5], "k_mesh": [4, 4, 1], "largest_force_eV_per_angstrom": 0.231, "relaxation_settled": true, "thickest_mixed_layer_angstrom": 1.4, "contact_atoms": 58, "contact_atoms_over_3.6_angstrom_from_the_semiconductors": 35, "structure_from_the_learned_potential": {"lattice_angstrom": [[3.846, 5.44, 0.0], [-3.846, 5.44, 0.0], [2.558, -0.283, 41.581]], "species": ["O", "O", "O", "O", "O", "V", "V", "Sr", "O", "Sr", "O", "O", "O", "O", "Si", "Si", "Si", "O", "O", "Si", "Si", "Si", "Si", "Si", "Si", "Si", "Si", "Si", "Si", "Si", "Si", "Si", "Si", "Si", "Si", "Si", "Si", "Si", "Si", "Si", "Si", "Si", "Si", "Si", "Si", "Si", "Si", "Si", "Si", "Si", "Si", "Si", "Si", "Si", "Si", "Si", "Si", "Si", "Si", "Si", "Si", "Si", "Si", "Si", "Si", "Si", "Si", "O", "O", "Si", "Si", "Si", "O", "O", "O", "O", "O", "O", "V", "V", "Sr", "Sr", "O", "O", "O", "O", "V", "V", "O", "O", "Sr", "Sr", "O", "O", "O", "O", "V", "V", "O", "O", "Sr", "Sr", "O", "O", "O", "O", "V", "V", "O", "O", "Sr", "Sr"], "cartesian_positions_angstrom": [[-0.076, 4.496, -17.75], [-0.011, 7.21, -17.746], [0.06, 9.939, -17.748], [0.002, 1.82, -17.648], [1.896, 5.776, -16.577], [0.059, 5.841, -16.494], [0.051, 0.392, -16.495], [1.988, 3.082, -16.265], [-1.946, 5.888, -16.385], [-1.853, 3.145, -16.097], [0.128, 7.27, -15.065], [-0.074, 9.883, -15.065], [0.101, 4.441, -15.039], [-0.372, 1.439, -14.804], [3.127, 5.495, -13.985], [0.784, 4.927, -13.595], [0.172, 7.093, -13.436], [-1.323, 7.491, -12.872], [0.019, 10.851, -12.538], [1.733, 8.188, -11.745], [0.021, 3.864, -11.645], [-1.789, 8.196, -11.426], [0.033, 9.738, -11.296], [1.86, 6.855, -9.737], [0.036, 5.331, -9.718], [-1.825, 6.77, -9.569], [-0.0, 0.165, -9.439], [1.89, 8.174, -7.749], [0.016, 4.042, -7.739], [-1.874, 8.163, -7.675], [0.001, 9.573, -7.628], [-1.903, 6.797, -5.763], [1.912, 6.816, -5.799], [-3.847, 5.474, -5.726], [0.007, 5.418, -5.799], [0.0, 9.519, -3.846], [0.0, 4.08, -3.846], [1.923, 2.72, -3.846], [-1.923, 2.72, -3.846], [-1.923, 6.8, -1.923], [1.923, 6.8, -1.923], [-3.846, 5.44, -1.923], [0.0, 5.44, -1.923], [0.0, 9.519, 0.0], [0.0, 4.08, 0.0], [-1.923, 8.159, 0.0], [-1.923, 2.72, 0.0], [-1.923, 6.8, 1.923], [1.923, 6.8, 1.923], [-3.846, 5.44, 1.923], [0.0, 5.44, 1.923], [0.0, 9.519, 3.846], [0.0, 4.08, 3.846], [-1.923, 8.159, 3.846], [-1.923, 2.72, 3.846], [-1.925, 6.801, 5.766], [1.918, 6.783, 5.769], [-3.843, 5.45, 5.75], [-0.011, 5.441, 5.779], [0.007, 9.487, 7.63], [1.919, 2.749, 7.667], [-0.02, 4.072, 7.701], [-1.924, 2.705, 7.687], [-3.796, 5.465, 9.471], [-1.95, 6.818, 9.545], [-0.333, 5.221, 9.739], [2.178, 6.948, 9.705], [0.952, 6.079, 10.288], [-1.296, 2.415, 11.012], [-0.632, 3.788, 11.555], [0.198, 10.076, 11.602], [-1.741, 7.725, 11.675], [-0.295, 8.52, 11.834], [0.942, 3.417, 12.008], [3.454, 5.452, 12.898], [-1.343, 4.051, 13.013], [-1.726, 6.815, 13.016], [0.676, 5.608, 14.229], [-1.162, 5.557, 14.377], [2.444, 5.559, 14.42], [0.664, 8.236, 14.383], [0.635, 2.885, 14.507], [2.676, 6.946, 15.514], [2.699, 4.168, 15.483], [-1.367, 4.241, 15.657], [-1.335, 6.899, 15.664], [-1.278, 8.234, 17.097], [-1.303, 2.882, 17.106], [0.639, 2.909, 17.031], [0.643, 8.22, 17.005], [-3.196, 5.563, 17.22], [0.601, 5.565, 17.237], [-1.321, 4.207, 18.417], [2.591, 4.218, 18.36], [-1.301, 6.924, 18.427], [2.575, 6.912, 18.373], [-1.293, 5.558, 19.827], [2.563, 5.561, 19.787], [-3.213, 5.571, 19.793], [0.636, 5.549, 19.762], [0.626, 8.279, 19.848], [0.636, 2.842, 19.828], [2.537, 6.918, 21.121], [-1.268, 6.901, 21.17], [-1.286, 4.191, 21.132], [2.556, 4.191, 21.115], [-1.282, 2.829, 22.503], [-1.311, 8.299, 22.522], [0.633, 8.305, 22.527], [0.636, 2.813, 22.47], [0.645, 5.567, 22.472], [-3.21, 5.56, 22.464]]}, "structure_relaxed_in_r2scan": {"lattice_angstrom": [[3.846, 5.44, 0.0], [-3.846, 5.44, 0.0], [2.681, -0.277, 41.519]], "species": ["O", "O", "O", "O", "O", "V", "V", "Sr", "O", "Sr", "O", "O", "O", "O", "Si", "Si", "Si", "O", "O", "Si", "Si", "Si", "Si", "Si", "Si", "Si", "Si", "Si", "Si", "Si", "Si", "Si", "Si", "Si", "Si", "Si", "Si", "Si", "Si", "Si", "Si", "Si", "Si", "Si", "Si", "Si", "Si", "Si", "Si", "Si", "Si", "Si", "Si", "Si", "Si", "Si", "Si", "Si", "Si", "Si", "Si", "Si", "Si", "Si", "Si", "Si", "Si", "O", "O", "Si", "Si", "Si", "O", "O", "O", "O", "O", "O", "V", "V", "Sr", "Sr", "O", "O", "O", "O", "V", "V", "O", "O", "Sr", "Sr", "O", "O", "O", "O", "V", "V", "O", "O", "Sr", "Sr", "O", "O", "O", "O", "V", "V", "O", "O", "Sr", "Sr"], "cartesian_positions_angstrom": [[-0.109, 4.493, -17.731], [-0.026, 7.202, -17.725], [0.067, 9.936, -17.742], [-0.007, 1.813, -17.632], [1.88, 5.754, -16.573], [0.056, 5.831, -16.487], [0.043, 0.377, -16.487], [1.975, 3.051, -16.215], [-1.956, 5.883, -16.357], [-1.859, 3.148, -16.051], [0.123, 7.257, -15.037], [-0.075, 9.862, -15.052], [0.102, 4.418, -15.024], [-0.399, 1.416, -14.784], [3.122, 5.466, -13.968], [0.781, 4.906, -13.585], [0.186, 7.076, -13.405], [-1.313, 7.472, -12.842], [0.02, 10.828, -12.525], [1.712, 8.178, -11.714], [-0.004, 3.839, -11.643], [-1.802, 8.19, -11.404], [0.004, 9.729, -11.267], [1.843, 6.838, -9.716], [0.02, 5.317, -9.719], [-1.829, 6.765, -9.557], [-0.006, 0.164, -9.421], [1.882, 8.171, -7.751], [0.011, 4.037, -7.746], [-1.881, 8.154, -7.671], [-0.008, 9.57, -7.616], [-1.906, 6.796, -5.758], [1.906, 6.814, -5.799], [-3.849, 5.471, -5.722], [0.004, 5.41, -5.801], [0.0, 9.519, -3.846], [0.0, 4.08, -3.846], [1.923, 2.72, -3.846], [-1.923, 2.72, -3.846], [-1.923, 6.8, -1.923], [1.923, 6.8, -1.923], [-3.846, 5.44, -1.923], [0.0, 5.44, -1.923], [0.0, 9.519, 0.0], [0.0, 4.08, 0.0], [-1.923, 8.159, 0.0], [-1.923, 2.72, 0.0], [-1.923, 6.8, 1.923], [1.923, 6.8, 1.923], [-3.846, 5.44, 1.923], [0.0, 5.44, 1.923], [0.0, 9.519, 3.846], [0.0, 4.08, 3.846], [-1.923, 8.159, 3.846], [-1.923, 2.72, 3.846], [-1.923, 6.798, 5.761], [1.922, 6.802, 5.786], [-3.848, 5.447, 5.747], [0.003, 5.442, 5.767], [-0.003, 9.499, 7.617], [1.924, 2.731, 7.66], [-0.002, 4.069, 7.68], [-1.937, 2.72, 7.719], [-3.86, 5.436, 9.469], [-1.987, 6.771, 9.521], [-0.326, 5.194, 9.721], [2.164, 6.936, 9.732], [0.9, 6.109, 10.303], [-1.226, 2.32, 11.069], [-0.731, 3.802, 11.559], [0.518, 9.967, 11.559], [-1.709, 7.752, 11.636], [-0.242, 8.489, 11.764], [0.946, 3.406, 11.953], [3.735, 5.269, 12.97], [-1.133, 3.988, 13.173], [-1.613, 6.796, 12.975], [0.804, 5.621, 14.268], [-1.007, 5.555, 14.338], [2.602, 5.545, 14.353], [0.76, 8.228, 14.331], [0.764, 2.904, 14.455], [2.826, 6.952, 15.443], [2.785, 4.17, 15.49], [-1.264, 4.283, 15.674], [-1.232, 6.91, 15.625], [-1.16, 8.234, 17.05], [-1.189, 2.888, 17.072], [0.744, 2.925, 17.008], [0.765, 8.198, 16.966], [-3.084, 5.573, 17.166], [0.724, 5.558, 17.162], [-1.219, 4.191, 18.387], [2.716, 4.213, 18.323], [-1.191, 6.923, 18.374], [2.691, 6.904, 18.321], [-1.175, 5.557, 19.78], [2.671, 5.555, 19.73], [-3.099, 5.575, 19.753], [0.747, 5.542, 19.71], [0.737, 8.278, 19.801], [0.749, 2.839, 19.773], [2.64, 6.92, 21.073], [-1.145, 6.899, 21.121], [-1.175, 4.196, 21.091], [2.664, 4.19, 21.073], [-1.17, 2.83, 22.468], [-1.21, 8.296, 22.49], [0.743, 8.316, 22.501], [0.746, 2.801, 22.423], [0.758, 5.57, 22.417], [-3.1, 5.554, 22.402]]}}], "notes_on_the_results": {"notes": ["a negative interface energy may mean that the two crystals gain by reacting, or may come from where a free chemical potential was put in its range. The barrier is that of the arrangements found, and another search could give a different one", "the search could add or remove atoms at the chemical potentials given, as if from a reservoir, and the interface energy includes what that gained; had the two crystals been their only source, with pure elements left over, the same cells would give 2.85 J/m², or less if those elements reacted in turn"]}, "run_times": ["structure search with the learned potential PET-MAD, 4 runs (112 to 210 atoms): 672 to 1,269 s each on 16 vCPUs (AMD EPYC).", "r²SCAN relaxation in our DFT code (112 atoms): 126 s on 16 vCPUs (AMD EPYC).", "r²SCAN single point in our DFT code (112 atoms): 238 s on 16 vCPUs (AMD EPYC)."]}